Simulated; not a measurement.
{"title": "On bare Cr₂O₃(01-12), one Cr atom takes 2 hfac", "sort": "removal by an acid", "process": "A model of a step in thermal atomic layer etching. Materials and reagents are varied systematically, so this pair needn't be a known or workable etch.", "surface": "bare Cr₂O₃(01-12). The reacting atom is one of the top Cr atoms, chosen for its low coordination. It starts with 5 O as neighbours.", "notation": "Each energy is that of its equation's right side less the left, so it's negative where energy is released. What isn't in square brackets is a gas. hfac is hexafluoroacetylacetonate.", "series": [{"series": "On oxides, a metal atom takes 2 hfac", "what_changes": "the surface", "here": "bare Cr₂O₃(01-12)"}, {"series": "On bare Cr₂O₃(01-12), one Cr atom takes 2 of an anionic ligand", "what_changes": "the ligand", "here": "hfac"}, {"series": "On bare Cr₂O₃(01-12), one Cr atom takes one hfac after another", "what_changes": "their number", "here": 2}], "method": {"slab": "The slab was cut from the crystal, at r²SCAN+rVV10's lattice, as a stoichiometric and nonpolar one whose ending the learned potential PET-MAD chose. Both its sides were relaxed in r²SCAN+rVV10 before its lowest atoms were held. Its ions start in high spin, in an antiferromagnetic order. The searches for lower electronic states keep that order, and no Hubbard U is used. For this record DFT relaxed all but the 40 held atoms of the slab's 150 (Cr₆₀O₉₀), in a periodic cell of 11.22 by 11.79 Å at 86° (1.32 nm²) that is 30 Å high.", "dft": "Plane-wave PAW DFT in our DFT code, with a cutoff of 570 eV (around which the plane waves fade out), the Γ point alone, Gaussian smearing of 0.02 eV and a dipole correction. Each gas is one molecule in a box, at the same cutoff. Structures were converged on r²SCAN+rVV10's own forces, to 0.03 eV/Å unless a doubt says otherwise, by our optimiser, in which a learned potential only chooses the next point. Each energy is then a single point with a search for lower electronic states, magnetic ones included. The values in HSE06-D3(BJ), rev-vdW-DF2, RPBE and ωB97M-V are such single points on r²SCAN+rVV10's structures, and not those methods' own minima or saddles. RPBE has no dispersion term, so can put a state that dispersion binds, as it does a large adsorbed molecule, far too high.", "search": "Each changed surface was searched with the potential PET-MAD-S 1.6, learned from r²SCAN without spin, with D3(BJ) added, in 432 to 672 relaxations from random starts, short hot dynamics, ligands placed anew, hops of anions and hops of protons. That potential was shown Ga in place of Cr. The lowest forms were then annealed and ranked again by a second learned potential, for further starts. Only forms in which every ligand is whole and bonded to the reacting atom, and no other metal atom has moved by over 1.6 Å, were counted. Those counts include a deeper search, from new starts and with more moves of anions, for the surface with 1 hfac on its Cr atom and 1 H on its O atoms and the surface with 2 hfac on its Cr atom and 2 H on its O atoms. Molecules' shapes and spins were searched with the learned potential OrbMol-v2. DFT relaxed the lowest one or few of each, and its own lowest is given. A lower form may exist."}, "known_errors": ["This sort missed our check against whether acetylacetone etches oxide powders continuously, a little or not at all, which tests only an order. Over 9 cases, the energy of an atom's whole removal from one flat face in r²SCAN+rVV10 put 7 of 20 like pairs (35%) in the measured order, where the mark was 75% and chance gives 50%. So these energies alone don't tell which oxides an acid etches. No other acid was tested. Split afterwards, 4 of 6 pairs of one valence were right, but only 3 of the other 14. The likely reason is that these energies lack the entropy of the gas that is used up, and so favour a metal that takes more ligands.", "A search with twice the effort and another seed led DFT to a form of one of the changed surfaces over 0.1 eV lower in 11 of 46 repeated cases (by up to 1.33 eV). Those repeats were made without any deeper search. On halides, slabs with 1.5 to 2.1 times the atoms changed 12 cases' energies by 0.076 eV on average (2.1% of their mean size), and by at most 0.22. VASP, on the same structures and where it found the same total moments, changed 26 cases' energies by 0.035 eV on average (1.3% of their mean size), and by at most 0.18. A finer k-mesh changed 24 cases' energies by 0.007 eV on average (0.2% of their mean size), and by at most 0.08.", "With two or more ligands on the atom, one search alone can miss a far lower form. ", "Molecules and crystals passed our check of the changes between like cases, against measured or tabulated enthalpies, which include the vibrations that these energies lack. r²SCAN+rVV10's mean errors, with their shares of the enthalpies' mean size, were 0.17 eV (5%) for 19 sublimations of halides, 0.10 eV (9%) for 13 gaseous dimers and adducts, 0.31 eV (33%) for 9 gas reactions that each exchange two to four F for Cl (half of it from InF₃ alone) and 0.33 eV (35%) for 4 reactions that form gaseous acetylacetonates. In the first two groups its values mostly lie above the enthalpies. On r²SCAN+rVV10's structures the four shares were 4, 8, 50 and 52% in HSE06-D3(BJ); 11, 10, 39 and 46% in rev-vdW-DF2; 43, 42, 41 and 53% in RPBE; 4, 5, 35 and 24% in ωB97M-V.", "Energies are electronic ones, extrapolated to no smearing, with no zero-point, thermal or entropy terms and no spin–orbit coupling. They hold for this slab and coverage, and the slab's size wasn't varied for this case.", "These are differences between minima. No barrier was calculated, nor any decomposition of the ligands, and each gas is the one written molecule, though some would condense or form larger ones."], "doubts": ["Some of these results are doubtful; see the notes after them."], "values": [{"quantity": "energy to take up the last ligand from its acid", "definition": "[the surface with 1 hfac on its Cr atom and 1 H on its O atoms] + Hhfac → [the surface with 2 hfac on its Cr atom and 2 H on its O atoms]", "eV": {"r²SCAN+rVV10": -2.25, "HSE06-D3(BJ)": -1.89, "rev-vdW-DF2": -1.74, "RPBE": -0.28}, "agreement": "The 3 methods with dispersion agree on the sign, and span 0.51 eV, or 23% of r²SCAN+rVV10's value. RPBE, without dispersion, has the same sign as r²SCAN+rVV10."}], "notes": ["In the search for the surface with 2 hfac on its Cr atom and 2 H on its O atoms, the learned potential met a form 0.77 eV below its own lowest, in which a ligand was no longer bonded to the reacting atom, and which DFT didn't calculate. That form was passed over, so the state may be metastable.", "With 2 hfac, the Cr atom has moved 2.1 Å from its site, and is already partly removed."], "states": {"about": "All of these are r²SCAN+rVV10's, unless a key names another method. An atom's number is its place in the cell, and a bonded neighbour is any atom within about 1.3 times the sum of the covalent radii. Atoms' moments are Hirshfeld's. A slab's gap and edges are those of the whole thin slab at its k-points, surface states and underside included, so they aren't the material's own. The dipole is the whole cell's, and is positive where its positive end is on top. Numbers differ from state to state. Positions are those of the reacting atom, its ligands and their bonded neighbours, or of the atoms around a vacancy, with the vacuum along +z.", "each": [{"state": "the starting surface", "formula": "Cr₆₀O₉₀", "bonded_neighbours_Å": {"Cr60": "O133 1.88, O130 1.92, O131 1.94, O117 1.98, O127 2.04"}, "bonds_that_tie_it_to_the_surface_Å": {"Cr60": [1.88, 1.92, 1.94, 1.98, 2.04]}, "bader_charges_e": {"Cr60": 1.8}, "moments_muB": {"cell": 0.0, "Cr60": 2.66, "sizes on the other Cr": "2.56 to 2.66"}, "gap_eV": {"r²SCAN+rVV10": 1.7, "HSE06-D3(BJ)": 3.54}, "band_edges_from_the_vacuum_eV": {"r²SCAN+rVV10": {"highest_filled": -5.16, "lowest_empty": -3.45}, "HSE06-D3(BJ)": {"highest_filled": -6.39, "lowest_empty": -2.85}}, "dipole_e_Å": 0.0, "positions_Å": "Cr60 1.31 7.80 14.93; O117 2.99 8.68 14.37; O127 2.21 6.06 14.37; O130 0.54 7.76 13.18; O131 -0.12 6.57 15.38; O133 0.35 9.36 15.38"}, {"state": "the surface with 1 hfac on its Cr atom and 1 H on its O atoms", "formula": "Cr₆₀C₅H₂O₉₂F₆", "other_starts_relaxed_by_dft_lie_higher_by_eV": [0.17, 0.22], "bonded_neighbours_Å": {"Cr60": "O133 1.91, O131 1.95, O130 2.00, O117 2.00, O151 2.02, O127 2.05", "H165": "O136 0.97"}, "bonds_that_tie_it_to_the_surface_Å": {"Cr60": [1.91, 1.95, 2.0, 2.0, 2.05]}, "ligands'_bonds_to_metal_atoms_Å": ["hfac: O151–Cr60 2.02, F160–Cr59 2.17, O163–Cr53 1.98"], "rise_from_its_starting_place_Å": 0.09, "bader_charges_e": {"Cr60": 1.85, "O151": -1.24, "O163": -1.23, "sum over the ligands": -0.8}, "moments_muB": {"cell": 0.0, "Cr60": 2.64, "sizes on the other Cr": "2.55 to 2.66"}, "gap_eV": {"r²SCAN+rVV10": 1.39, "HSE06-D3(BJ)": 2.97}, "dipole_e_Å": -0.07}, {"state": "the surface with 2 hfac on its Cr atom and 2 H on its O atoms", "formula": "Cr₆₀C₁₀H₄O₉₄F₁₂", "other_starts_relaxed_by_dft_lie_higher_by_eV": [0.0, 0.0, 0.29], "bonded_neighbours_Å": {"Cr60": "O133 1.90, O117 1.96, O138 1.97, O167 1.99, O179 2.00, O152 2.11", "H151": "O131 0.98", "H166": "O136 0.97"}, "bonds_that_tie_it_to_the_surface_Å": {"Cr60": [1.9, 1.96, 1.97]}, "ligands'_bonds_to_metal_atoms_Å": ["hfac: O152–Cr53 2.07, O152–Cr60 2.11, F163–Cr39 2.18, O164–Cr59 1.97", "hfac: O167–Cr60 1.99, O179–Cr60 2.00"], "rise_from_its_starting_place_Å": 1.2, "bader_charges_e": {"Cr60": 1.88, "O152": -1.27, "O164": -1.21, "O167": -1.19, "O179": -1.2, "sum over the ligands": -1.56}, "moments_muB": {"cell": 0.0, "Cr60": 2.66, "sizes on the other Cr": "2.54 to 2.67"}, "gap_eV": {"r²SCAN+rVV10": 0.81, "HSE06-D3(BJ)": 2.21}, "band_edges_from_the_vacuum_eV": {"r²SCAN+rVV10": {"highest_filled": -4.88, "lowest_empty": -4.06}, "HSE06-D3(BJ)": {"highest_filled": -5.93, "lowest_empty": -3.72}}, "dipole_e_Å": 0.14, "positions_Å": "Cr39 7.47 13.58 14.96; Cr53 4.96 8.98 14.97; Cr57 2.38 4.17 14.94; Cr59 3.92 12.50 15.02; Cr60 2.21 9.34 16.13; O117 3.04 8.75 14.45; O131 -0.20 6.58 15.47; O133 0.44 9.40 15.44; O136 4.68 6.96 15.45; O138 2.38 11.17 15.41; H151 0.09 7.51 15.51; O152 4.19 9.48 16.82; C153 4.93 9.61 17.87; C154 4.84 8.44 18.85; F155 5.72 8.53 19.86; F156 5.05 7.26 18.24; F157 3.61 8.39 19.39; C158 5.75 10.66 18.17; C159 5.69 11.92 17.51; C160 6.73 12.96 17.96; F161 7.93 12.45 18.19; F162 6.31 13.58 19.07; F163 6.87 13.96 17.02; O164 4.77 12.33 16.79; H165 6.45 10.56 18.99; H166 3.98 6.81 16.12; O167 1.42 9.96 17.85; C168 0.63 9.25 18.52; C169 -0.26 10.06 19.47; F170 0.48 10.88 20.23; F171 -1.00 9.30 20.27; F172 -1.09 10.82 18.73; C173 0.49 7.86 18.49; C174 1.33 7.08 17.71; C175 1.32 5.57 17.99; F176 0.10 5.04 17.98; F177 1.88 5.32 19.18; F178 2.08 4.88 17.08; O179 2.17 7.48 16.86; H180 -0.21 7.39 19.15"}, {"state": "Hhfac", "formula": "C₅H₂O₂F₆", "bonded_neighbours_Å": {"H1": "O14 1.01"}, "bader_charges_e": {"H1": 0.65, "O14": -1.16}}]}, "notes_on_the_results": {"doubts": ["In the surface with 2 hfac on its Cr atom and 2 H on its O atoms the ligands come within 2.8 Å of their periodic images, so its energy is that of a crowded layer."]}, "run_times": ["r²SCAN+rVV10 relaxation in our DFT code, with the learned potential PET-MAD choosing the steps, 8 runs (150 to 180 atoms): 341 to 1,323 s each on 16 vCPUs (AMD EPYC, Intel Xeon).", "r²SCAN+rVV10 single point in our DFT code, with a search for lower electronic states, 8 runs (150 to 180 atoms): 132 to 702 s each on 16 vCPUs (AMD EPYC, Intel Xeon).", "search for low forms with the learned potential PET-MAD and D3(BJ), 6 runs (152 to 180 atoms): 1,580 to 5,802 s each on 16 vCPUs (AMD EPYC, Intel Xeon).", "search for low forms with the learned potential PET-MAD and D3(BJ) (150 atoms): 2,952 s on 32 vCPUs (AMD EPYC).", "rev-vdW-DF2 single point in our DFT code, with a search for lower electronic states, 3 runs (150 to 180 atoms): 69 to 450 s each on 16 vCPUs (AMD EPYC, Intel Xeon).", "RPBE single point in our DFT code, with a search for lower electronic states, 3 runs (150 to 180 atoms): 64 to 190 s each on 16 vCPUs (AMD EPYC, Intel Xeon).", "HSE06-D3(BJ) single point in our DFT code, with a search for lower electronic states (150 atoms): 34 s on one H200.", "ωB97M-V single point in our DFT code, with a search for lower electronic states (150 atoms): 69 s on one H200.", "anneals by molecular dynamics, and relaxations with a learned potential, and not DFT, 2 runs (165 to 180 atoms): 96 to 141 s each on one shared H100.", "HSE06-D3(BJ) single point in our DFT code, with a search for lower electronic states (165 atoms): 619 s on 32 vCPUs (AMD EPYC).", "ωB97M-V single point in our DFT code, with a search for lower electronic states (165 atoms): 3,153 s on 32 vCPUs (Intel Xeon).", "HSE06-D3(BJ) single point in our DFT code, with a search for lower electronic states (180 atoms): 35 s on one H100.", "search for a molecule's low forms with the learned potential OrbMol-v2 (15 atoms): 82 s on 8 vCPUs (AMD EPYC).", "r²SCAN+rVV10 relaxation of a molecule in our DFT code, with the learned potential OrbMol-v2 choosing the steps (15 atoms): 27 s on 16 vCPUs (AMD EPYC).", "r²SCAN+rVV10 single point of a molecule in our DFT code, with a search for lower electronic states (15 atoms): 29 s on 16 vCPUs (AMD EPYC).", "rev-vdW-DF2 single point of a molecule in our DFT code, with a search for lower electronic states (15 atoms): 20 s on 16 vCPUs (AMD EPYC).", "RPBE single point of a molecule in our DFT code, with a search for lower electronic states (15 atoms): 13 s on 16 vCPUs (AMD EPYC).", "HSE06-D3(BJ) single point of a molecule in our DFT code, with a search for lower electronic states (15 atoms): 19 s on one H200.", "ωB97M-V single point of a molecule in our DFT code, with a search for lower electronic states (15 atoms): 22 s on one H200."]}